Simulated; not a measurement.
{"formula": "Ba3Sb2O", "space_group": "Pbam", "property": "Seebeck coefficient against doping and temperature", "of": {"carriers": "holes"}, "method": {"name": "Boltzmann equation at a constant relaxation time, on HSE06's bands with spin–orbit coupling, as our own script fitted them to its levels and r²SCAN's", "program": "The DFT code and BoltzTraP2 26.3.1", "known_error": "In our tests on 16 doped crystals with gaps under 1 eV in r²SCAN, it missed 66 measured coefficients by 20 μV/K in the median, and nine in ten by under 70. Our checks add no k-points between the lines that a note describes, so a value can occasionally be off by several times what they show, above all where many bands cross near an edge, as in a supercell."}, "notes": ["Each mass is that of one parabolic band with as many holes and the same conductivity or Seebeck coefficient. Those are of the holes alone, and count the undoped crystal's own among them.", "The values without an axis are for grains of all orientations side by side.", "While one sign of carrier conducts, the coefficient depends on how the relaxation time changes with energy, and not on its length. The second set of values has scattering in proportion to the density of states, which in doped crystals missed measurements by more, nearly always falling short, and sometimes had the wrong sign.", "The highest power factor is sought among the dopings of 10¹⁷ to 10²¹ per cm³ that give the coefficient the carriers' own sign, and leave the Fermi level within 0.5 eV of the gap.", "Doping only moves the Fermi level in the static crystal's bands, which is crude at 10²¹ per cm³. Phonon drag and polarons are left out, and whether the crystal can be so doped or so heated isn't calculated.", "The remaining notes are on the crystal's structure and ground state.", "Without spin–orbit coupling, a narrow gap in r²SCAN+rVV10 of a compound of Sb, Te, Hg or Tl can be too wide as well as too narrow."], "caution": "Some of these results are doubtful; see the notes after them.", "values": {"net_doping_per_cm3": [1e+18, 1e+19, 1e+20, 1e+21], "seebeck_coefficient_microvolt_per_K": {"300 K": [534, 340, 168, 35], "600 K": [634, 438, 246, 80], "900 K": [156, 470, 293, 115]}, "seebeck_coefficient_with_scattering_by_density_of_states_microvolt_per_K": {"300 K": [431, 241, 93, 26], "600 K": [560, 366, 184, 44], "900 K": [180, 413, 237, 69]}, "seebeck_coefficient_by_axis_microvolt_per_K": {"a": {"300 K": [508, 313, 137, 39], "600 K": [602, 406, 215, 84], "900 K": [40, 444, 275, 120]}, "b": {"300 K": [528, 332, 147, 60], "600 K": [619, 428, 237, 114], "900 K": [-240, 439, 307, 152]}, "c": {"300 K": [547, 354, 186, 30], "600 K": [648, 451, 257, 72], "900 K": [435, 484, 294, 105]}}, "conductivity_over_relaxation_time_1e18_per_ohm_m_s": {"300 K": [0.03, 0.3, 2.7, 18], "600 K": [0.024, 0.24, 2.3, 17], "900 K": [0.048, 0.2, 1.9, 15]}, "conductivity_over_relaxation_time_by_axis_1e18_per_ohm_m_s": {"a": {"300 K": [0.023, 0.23, 1.9, 6.8], "600 K": [0.014, 0.14, 1.3, 7.2], "900 K": [0.028, 0.11, 0.98, 7.0]}, "b": {"300 K": [0.016, 0.16, 1.5, 6.9], "600 K": [0.011, 0.11, 1.1, 7.8], "900 K": [0.043, 0.1, 0.92, 8.1]}, "c": {"300 K": [0.051, 0.51, 4.9, 40], "600 K": [0.045, 0.45, 4.4, 35], "900 K": [0.073, 0.4, 3.9, 31]}}, "undoped_seebeck_coefficient_microvolt_per_K": {"600 K": -204, "900 K": -140}, "undoped_seebeck_coefficient_with_scattering_by_density_of_states_microvolt_per_K": {"600 K": -94, "900 K": -85}, "undoped_seebeck_coefficient_by_axis_microvolt_per_K": {"a": {"600 K": -211, "900 K": -260}, "b": {"600 K": -657, "900 K": -450}, "c": {"600 K": 298, "900 K": 230}}, "undoped_conductivity_over_relaxation_time_1e18_per_ohm_m_s": {"600 K": 0.0015, "900 K": 0.047}, "undoped_conductivity_over_relaxation_time_by_axis_1e18_per_ohm_m_s": {"a": {"600 K": 0.00088, "900 K": 0.029}, "b": {"600 K": 0.002, "900 K": 0.056}, "c": {"600 K": 0.0018, "900 K": 0.056}}, "undoped_carriers_of_each_sign_per_cm3": {"600 K": 2.6e+16, "900 K": 9.5e+17}, "fermi_level_below_the_valence_band_top_eV": {"300 K": [-0.09, -0.02, 0.05, 0.21], "600 K": [-0.25, -0.13, 0.0, 0.2], "900 K": [-0.4, -0.25, -0.07, 0.17]}, "conductivity_mass_in_electron_masses": {"300 K": [0.93, 0.95, 1.0, 1.6], "600 K": [1.2, 1.2, 1.3, 1.7], "900 K": [1.4, 1.4, 1.5, 1.8]}, "seebeck_mass_in_electron_masses": {"300 K": [1.4, 1.4, 1.6, 1.2], "600 K": [1.5, 1.5, 1.5, 1.4], "900 K": [1.5, 1.5, 1.5, 1.4]}, "highest_power_factor_over_relaxation_time_1e10_W_per_m_K2_s": {"300 K": 8.0, "600 K": 16, "900 K": 23}, "doping_at_that_power_factor_per_cm3": {"300 K": 2e+20, "600 K": 3e+20, "900 K": 5e+20}, "seebeck_coefficient_at_that_power_factor_microvolt_per_K": {"300 K": 136, "600 K": 168, "900 K": 170}, "gap_of_these_bands_eV": 0.9}, "structure": {"cell": {"a": 12.45, "b": 12.689, "c": 5.087}, "sites": [["Ba", "4g", 0.0289, 0.1734, 0], ["Ba", "4g", 0.1812, 0.5157, 0], ["Ba", "4h", 0.2445, 0.7391, 0.5], ["Sb", "4h", 0.0121, 0.3879, 0.5], ["Sb", "4h", 0.1121, 0.9785, 0.5], ["O", "4g", 0.2299, 0.1942, 0]], "relaxed_in": "r²SCAN+rVV10", "starting_structure": "a measured one from the Crystallography Open Database"}, "ground_state": {"method": "r²SCAN+rVV10", "program": "dft", "energy_above_hull_meV_per_atom": 0, "magnetic_order": "none"}, "notes_on_the_results": {"notes": ["The bands are r²SCAN's, corrected by a fit to HSE06's own levels at 33 k-points. Near the edges the fit misses a point that is left out of it by about 4 meV, on average.", "The bands have a gap of 0.90 eV, against a gap of 0.64 eV in r²SCAN with spin–orbit coupling. HSE06 was made self-consistent on a thin k-mesh, which can widen a narrow gap by about 0.05 eV.", "The sums count the calculated bands' states within 1.2 eV of the band edges, with BoltzTraP2's limit on the Fermi function's argument (fd._FD_XMAX) set to 60. For the second set, our script finds the mean squared velocity at each energy in bins of 0.005 meV, on up to eight randomly shifted k-meshes.", "BoltzTraP2 interpolated the bands from 399 k-points that symmetry leaves distinct, and misses further points near the edges by about 1 meV. The crystal's lattice planes lie up to 12.7 Å apart, so each k-point near a band edge was put on a line of 12 across the zone, at right angles to those planes. As a check, the sums were repeated with lines of half as many, and with a Fourier series that is smoother from one line to the next, each time with other random shifts. That changes the given tables of Seebeck coefficients and conductivities by 2% or less, with a coefficient's size taken as at least 86 μV/K and at most 500.", "The undoped crystal's own electrons and holes change the coefficient by 10 μV/K or more up to 10¹⁹ per cm³ at 900 K, and the second set's often at heavier doping and lower temperature too. Those values hang on the gap, and on giving electrons and holes the same relaxation time.", "The undoped values hang on the gap, and the coefficient above all on the assumption that electrons and holes have the same relaxation time. At 600 K they hold only for a perfect crystal, since a real one's defects can outnumber so few carriers. At 300 K so few carriers cross the gap that they aren't given."]}, "run_times": {"this_property": ["r²SCAN single point (24 atoms, 12 k-points): 23 s on 4 vCPUs (AMD EPYC).", "r²SCAN single point (24 atoms, 72 k-points): 17 s on 16 vCPUs (AMD EPYC).", "r²SCAN single point with band energies, 4 runs (24 atoms, 32 k-points): from 22 s (bands at 34 k-points) to 46 s (bands at 67 k-points) on 16 vCPUs (AMD EPYC), summing to 1.9 min.", "r²SCAN+SOC single point with band energies, 8 runs (24 atoms, 24 k-points): from 19 s (bands at 3 k-points) to 3.1 min (bands at 51 k-points) on 16 vCPUs (AMD EPYC), summing to 12 min.", "Gaussian-process model of a hybrid's correction to the bands, 3 runs: 1 to 2 s each on 4 vCPUs (AMD EPYC), summing to 5 s.", "HSE06+SOC single point with band energies, 5 runs (24 atoms, 4 k-points, bands at 6 k-points, light settings): 1.9 to 3.2 min each on 32 vCPUs (AMD EPYC), summing to 12 min.", "r²SCAN+SOC single point with band energies, 4 runs (24 atoms, 24 k-points): from 92 s (bands at 48 k-points) to 3.4 min (bands at 49 k-points) on 16 vCPUs (Intel Xeon), summing to 8.3 min.", "BoltzTraP2, band interpolation and Boltzmann transport, 3 runs (24 atoms, 15 bands): from 16 s to 18 s (both of those: 399 irreducible k-points) on 4 vCPUs (Intel Xeon), summing to 51 s.", "Together these used 13 vCPU-hours."]}}